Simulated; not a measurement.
{"formula": "MgSe", "space_group": "Pm-3n", "property": "orbital make-up of the electronic states", "method": {"name": "r²SCAN+rVV10, with Löwdin's projections of the states", "program": "our DFT code", "known_error": "In our tests on 61 crystals, our DFT code and VASP agreed within 0.05 eV on a centre and 1 point on a share nine times in ten, but another choice of orbitals often changes a share by 10 to 60% of itself, and typically moves a centre by 0.1 eV, or by 0.3 for an early metal's d and 0.7 for a metal's p."}, "notes": ["Our DFT code projects the states on free atoms' orbitals, made orthogonal by Löwdin's method, and our own script averages over energy, so counts and shares are approximate.", "A shell's centre is the mean energy of the middle 80% of its filled states, over all its element's atoms, and its marks are the means around their 10% and 90% points. Its count includes its share of the bonds, so a formally empty shell has one too.", "Energies are from the valence-band top, and states are counted down to −17 eV. A shell may have gaps between its marks, so its centre is a mean and needn't be a level. Weight in a distant band can pull a mark far out, and the centre too.", "The shares of the highest filled and the lowest empty state are means over any states that are degenerate with them. Those within 0.3 eV can differ, since a flatter band nearby can outweigh that state.", "These states are calculated without spin–orbit coupling, which would split Se 4p.", "The remaining notes are on the crystal's structure and ground state.", "The gap in r²SCAN+rVV10 is typically 20 to 30% too narrow, by our tests."], "caution": "Some of these results are doubtful; see the notes after them.", "values": {"filled_shells": {"Se 4p": {"electrons_per_atom": 5.4, "centre_eV": -1.57, "lower_mark_eV": -3.1, "upper_mark_eV": -0.6}}, "shares_within_0.3_eV_of_the_valence_band_top_percent": {"Se 4p": 97, "the rest": 3}, "shares_within_0.3_eV_of_the_conduction_band_bottom_percent": {"Se 4p": 3, "the rest": 97}, "shares_of_the_highest_filled_state_percent": {"Se 4p": 98, "the rest": 2}, "shares_of_the_lowest_empty_state_percent": {"the rest": 100}}, "structure": {"cell": {"a": 7.28}, "sites": [["Mg", "6c", 0.25, 0, 0.5], ["Se", "6d", 0.25, 0.5, 0]], "relaxed_in": "r²SCAN+rVV10", "starting_structure": "a calculated one from the Alexandria database"}, "ground_state": {"method": "r²SCAN+rVV10", "program": "our DFT code", "energy_above_hull_meV_per_atom": 147, "magnetic_order": "none"}, "notes_on_the_results": {"notes": ["The rest of the states lies in shells that aren't named, such as most elements' outer s, or in no orbital, as between the atoms. At the conduction-band bottom it is so large that the named shells are a poor description. Most metals' empty p shells aren't projected on, so their neighbours' counts and shares take in part of that weight.", "The remaining notes are on the crystal's structure and ground state.", "The crystal lies 147 meV per atom above another structure of this formula, a measured one (COD 9008673) in space group Fm-3m."]}, "run_times": {"this_property": ["Our DFT code, r²SCAN+rVV10 single point with density of states (12 atoms, 4×4×4 k-mesh, 8×8×8 k-mesh for the density of states): 15 s on 16 vCPUs (AMD EPYC)."]}}